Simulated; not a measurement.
{"formula": "Y2Si(PO4)2(P2O7)", "space_group": "P2_12_12", "property": "Seebeck coefficient against doping and temperature", "of": {"carriers": "holes"}, "method": {"name": "Boltzmann equation at a constant relaxation time, on r²SCAN's bands with spin–orbit coupling", "program": "The DFT code and BoltzTraP2 26.3.1", "known_error": "In our only tests with gaps over 1 eV in r²SCAN, on three oxides and TiCoSb, whose gaps reach 2.2 eV, it fell short of all 14 measured coefficients, typically by a third. Our checks add no k-points between the lines that a note describes, so a value can occasionally be off by several times what they show, above all where many bands cross near an edge, as in a supercell."}, "notes": ["Each mass is that of one parabolic band with as many holes and the same conductivity or Seebeck coefficient.", "While one sign of carrier conducts, the coefficient depends on how the relaxation time changes with energy, and not on its length. The second set of values has scattering in proportion to the density of states, which in doped crystals missed measurements by more, nearly always falling short, and sometimes had the wrong sign.", "Doping only moves the Fermi level in the static crystal's bands, which is crude at 10²¹ per cm³. Phonon drag and polarons are left out, and whether the crystal can be so doped or so heated isn't calculated.", "The remaining notes are on the crystal's structure and ground state.", "The gap in r²SCAN is typically 20 to 30% too narrow, by our tests."], "caution": "Some of these results are doubtful; see the notes after them.", "structure": {"cell": {"a": 7.008, "b": 16.356, "c": 5.461}, "sites": [["Y", "4c", 0.0938, 0.2837, 0.1324], ["Si", "2a", 0, 0, 0.5374], ["P", "4c", 0.088, 0.1692, 0.686], ["P", "4c", 0.1349, 0.4273, 0.6507], ["O", "2b", 0, 0.5, 0.5707], ["O", "4c", 0.0717, 0.0726, 0.7176], ["O", "4c", 0.0773, 0.7922, 0.8308], ["O", "4c", 0.0871, 0.1856, 0.4153], ["O", "4c", 0.093, 0.3981, 0.9033], ["O", "4c", 0.1226, 0.3656, 0.4512], ["O", "4c", 0.1645, 0.97, 0.3504], ["O", "4c", 0.2354, 0.6986, 0.1749]], "relaxed_in": "r²SCAN", "starting_structure": "a calculated one from the Materials Project"}, "values": {"net_doping_per_cm3": [1e+18, 1e+19, 1e+20, 1e+21], "seebeck_coefficient_microvolt_per_K": {"300 K": [672, 474, 276, 93], "600 K": [746, 547, 350, 159], "900 K": [793, 594, 396, 202]}, "seebeck_coefficient_with_scattering_by_density_of_states_microvolt_per_K": {"300 K": [653, 454, 256, 60], "600 K": [707, 508, 310, 110], "900 K": [748, 549, 351, 152]}, "seebeck_coefficient_by_axis_microvolt_per_K": {"a": {"300 K": [674, 476, 278, 95], "600 K": [742, 543, 345, 152], "900 K": [784, 586, 388, 192]}, "b": {"300 K": [null, null, null, null], "600 K": [null, null, null, null], "900 K": [null, null, null, null]}, "c": {"300 K": [667, 469, 271, 88], "600 K": [751, 553, 356, 171], "900 K": [804, 606, 408, 216]}}, "conductivity_over_relaxation_time_1e18_per_ohm_m_s": {"300 K": [0.0069, 0.069, 0.68, 5.9], "600 K": [0.0049, 0.049, 0.48, 4.1], "900 K": [0.0033, 0.033, 0.33, 2.9]}, "conductivity_over_relaxation_time_by_axis_1e18_per_ohm_m_s": {"a": {"300 K": [0.014, 0.14, 1.4, 12], "600 K": [0.0098, 0.098, 0.97, 8.2], "900 K": [0.0065, 0.065, 0.64, 5.6]}, "b": {"300 K": [null, null, null, null], "600 K": [null, null, null, null], "900 K": [null, null, null, null]}, "c": {"300 K": [0.007, 0.069, 0.68, 5.6], "600 K": [0.0049, 0.049, 0.48, 4.2], "900 K": [0.0035, 0.035, 0.34, 3.1]}}, "fermi_level_below_the_valence_band_top_eV": {"300 K": [-0.15, -0.09, -0.03, 0.06], "600 K": [-0.35, -0.23, -0.11, 0.03], "900 K": [-0.58, -0.4, -0.22, -0.03]}, "conductivity_mass_in_electron_masses": {"300 K": [4.1, 4.1, 4.1, 4.8], "600 K": [5.7, 5.7, 5.8, 6.8], "900 K": [8.4, 8.4, 8.6, 9.6]}, "seebeck_mass_in_electron_masses": {"300 K": [4.0, 4.0, 3.9, 3.3], "600 K": [3.5, 3.5, 3.5, 3.3], "900 K": [3.4, 3.4, 3.4, 3.3]}, "highest_power_factor_over_relaxation_time_1e10_W_per_m_K2_s": {"300 K": 6.7, "600 K": 11, "900 K": 12}, "doping_at_that_power_factor_per_cm3": {"300 K": 4e+20, "600 K": 7e+20, "900 K": 1e+21}, "seebeck_coefficient_at_that_power_factor_microvolt_per_K": {"300 K": 170, "600 K": 183, "900 K": 202}, "gap_of_these_bands_eV": 6.42}, "ground_state": {"method": "r²SCAN", "program": "dft", "energy_above_hull_meV_per_atom": 11, "magnetic_order": "none"}, "notes_on_the_results": {"notes": ["The bands have a gap of 6.42 eV, against a gap of 6.42 eV without spin–orbit coupling.", "The sums count the calculated bands' states within 1.2 eV of the band edges, with BoltzTraP2's limit on the Fermi function's argument (fd._FD_XMAX) set to 60. For the second set, our script finds the mean squared velocity at each energy in bins of 0.005 meV, on up to eight randomly shifted k-meshes.", "BoltzTraP2 interpolated the bands from 341 k-points that symmetry leaves distinct, and misses further points near the edges by about 1 meV. The crystal's lattice planes lie up to 16.4 Å apart, so each k-point near a band edge was put on a line of 16 across the zone, at right angles to those planes. As a check, the sums were repeated with lines of half as many, and with a Fourier series that is smoother from one line to the next, each time with other random shifts. That changes the given tables of Seebeck coefficients and conductivities by 3% or less, with a coefficient's size taken as at least 86 μV/K and at most 500. Any that it changes by over 5%, or doesn't give, is null, as is an axis's coefficient wherever its conductivity is. So is any mass or power factor that rests on one, or itself changes by over 10%, or whose best doping isn't settled.", "The values without an axis are for grains of all orientations side by side. It can conduct under 5% as well along b as it does at best, so the coefficient there is of little use.", "The highest power factor is sought among the dopings of 10¹⁷ to 10²¹ per cm³ that give the coefficient the carriers' own sign, and leave the Fermi level within 0.5 eV of the gap. At 900 K it is still rising at one of those limits."]}, "run_times": {"this_property": ["r²SCAN+SOC single point with band energies, 4 runs (44 atoms, 18 k-points): from 40 s (bands at 4 k-points) to 3.4 min (bands at 72 k-points) on 16 vCPUs (AMD EPYC), summing to 7.1 min.", "r²SCAN+SOC single point with band energies, 2 runs (44 atoms, 18 k-points, bands at 125 k-points): 4.4 to 12 min each on 16 vCPUs (Intel Xeon).", "BoltzTraP2, band interpolation and Boltzmann transport, 3 runs (44 atoms, 64 bands): from 75 s (341 irreducible k-points) to 92 s (195 irreducible k-points) on 4 vCPUs (AMD EPYC), summing to 4.1 min.", "Together these used 6.6 vCPU-hours."]}}